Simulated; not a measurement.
{"formula": "SrScMgPt2", "space_group": "I-4m2", "property": "relaxed structure and formation energy", "method": {"name": "r²SCAN", "program": "our DFT code", "known_error": "On alloys and other crystals with few anions or none in our tests, it missed measured formation enthalpies by 0.05 eV per atom and volumes by 1.5% on average. Its competing phases and elements may have used any of our builds. Put on one zero, their energies agreed within 0.13 meV per atom in nine of ten, but about one magnetic run in fifty ended in another state."}, "notes": ["A learned potential took the relaxation's first steps, and DFT finished it. No distortion of lower symmetry was looked for, except any that an order of spins or orbitals brings, so the crystal may be unstable against one.", "The values with spin–orbit coupling rest on a further run, with no atom moved. All the others leave it out. In our tests on six compounds, our DFT code and VASP differed by 0.01 eV per atom on average in the coupling's effect on the formation energy.", "The hull is built from a list of measured and predicted phases of these elements, in the same method. Most of those were relaxed by a learned potential and then loosely by DFT, which in a few left the potential's cell as it was.", "In our tests the cohesive energies of 22 transition metals missed by 0.4 eV per atom on average, and a compound carries its elements' errors in proportion.", "The states at the Fermi level are averaged over about 0.1 eV.", "Our list of phases has no other structure of this formula, so none was compared."], "structure": {"cell": {"a": 4.349, "c": 11.832}, "sites": [["Sr", "2a", 0, 0, 0], ["Sc", "2c", 0, 0.5, 0.25], ["Mg", "2d", 0, 0.5, 0.75], ["Pt", "4e", 0, 0, 0.3861]], "relaxed_in": "r²SCAN", "before_relaxation": {"source": "a calculated one from the Open Quantum Materials Database", "space_group": "I-4m2", "cell": {"a": 4.336, "c": 11.889}, "sites": [["Sr", "2a", 0, 0, 0], ["Sc", "2c", 0, 0.5, 0.25], ["Mg", "2d", 0, 0.5, 0.75], ["Pt", "4e", 0, 0, 0.3864]]}}, "values": {"formation_energy_eV_per_atom": -0.978, "energy_above_hull_meV_per_atom": 29, "cohesive_energy_eV_per_atom": 4.76, "band_gap_eV": 0.0, "states_at_fermi_level_per_eV_per_atom": 0.4, "unenhanced_sommerfeld_coefficient_mJ_per_K2_per_mol_of_atoms": 0.95, "density_g_per_cm3": 8.12, "volume_Å3_per_atom": 22.38, "magnetic_order": "none", "formation_energy_with_spin_orbit_eV_per_atom": -0.951, "band_gap_with_spin_orbit_eV": 0.0, "states_at_fermi_level_with_spin_orbit_per_eV_per_atom": 0.43, "dimensions_of_bonding": 3, "is_polar": false, "nearest_neighbours_Å": {"Pt–Pt": 2.69, "Mg–Pt": 2.71, "Sc–Pt": 2.71, "Sr–Pt": 3.36}, "neighbours": {"Sr": "8 Pt at 3.36 Å, 4 Sc at 3.67 Å and 4 Mg at 3.67 Å", "Sc": "4 Pt at 2.71 Å, 4 Mg at 3.08 Å and 4 Sr at 3.67 Å [distorted cuboctahedron]", "Mg": "4 Pt at 2.71 Å, 4 Sc at 3.08 Å and 4 Sr at 3.67 Å [distorted cuboctahedron]", "Pt": "1 Pt at 2.69 Å, 2 Sc at 2.71 Å, 2 Mg at 2.71 Å and 4 Sr at 3.36 Å"}, "lowest_mixture_of_other_formulas": [{"formula": "SrMgPt", "space_group": "P4/nmm", "share_of_atoms": 0.6, "formation_energy_eV_per_atom": -0.798, "structure_is_from": "OQMD"}, {"formula": "ScPt", "space_group": "Cmcm", "share_of_atoms": 0.4, "formation_energy_eV_per_atom": -1.32, "structure_is_from": "OQMD"}], "energy_above_that_mixture_meV_per_atom": 29}, "notes_on_the_results": {"notes": ["The formation energy is relative to fcc Sr (ferromagnetic in r²SCAN, unlike the real metal; the moments lower that metal by about 8 meV per Sr atom), hcp Sc (ferromagnetic in r²SCAN, unlike the real metal; the moments lower that metal by about 40 meV per Sc atom), hcp Mg and fcc Pt.", "The ScPt in the mixture lies 15 meV per atom below a measured form, which is in space group Pm-3m (COD 1523662).", "No lower state came from starting with parallel or opposed spins."]}, "run_times": {"relaxation_and_ground_state": ["The learned potential PET-MAD, first guess at the structure, which DFT may not use (5 atoms): 10 s on 4 vCPUs (Intel Xeon).", "Our DFT code, r²SCAN single point, 9 runs: from 6 s (5 atoms, 100 k-points, spin-polarised) to 28 s (10 atoms, 128 k-points, spin-polarised, light settings) on 4 vCPUs (AMD EPYC), summing to 2.0 min.", "Our DFT code, r²SCAN single point (10 atoms, 144 k-points, spin-polarised, light settings): 12 s on 16 vCPUs (AMD EPYC).", "Our DFT code, r²SCAN relaxation (5 atoms, 400 k-points, 5 steps): 16 s on 4 vCPUs (AMD EPYC).", "Our DFT code, r²SCAN relaxation (5 atoms, 864 k-points, 4 steps): 9 s on 16 vCPUs (AMD EPYC).", "Our DFT code, r²SCAN single point with band energies (5 atoms, 400 k-points, bands at 184 k-points): 19 s on 4 vCPUs (AMD EPYC).", "Our DFT code, r²SCAN single point with density of states (5 atoms, 243 k-points, 1,944-point k-mesh for the density of states): 18 s on 4 vCPUs (AMD EPYC).", "Our DFT code, r²SCAN+SOC single point with density of states (5 atoms, 243 k-points, 1,944-point k-mesh for the density of states): 11 s on 16 vCPUs (AMD EPYC).", "Together these used 21 vCPU-minutes."]}}